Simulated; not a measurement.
{"formula": "Ta4AlC3", "space_group": "P6_3/mmc", "property": "lattice thermal conductivity", "of": {"temperature_K": 300}, "method": {"name": "the phonons' Boltzmann equation with three-phonon, four-phonon and isotope scattering but none by electrons, and wave-like tunnelling between branches, on forces from r²SCAN", "program": "The DFT code, phono3py 4.13 and FourPhonon 1.3, with our own scripts for the force constants", "known_error": "In our test on six metals, against the lattice's part in published calculations that have the electrons' scattering, three came within 15% and three were about 2 to 4 times too high, and four carbides and nitrides that we checked for their high values were 4 to 9 times too high."}, "notes": ["The crystal is taken as perfectly ordered, and any mixing of its elements on one kind of site, as in a solid solution, would usually lower the conductivity, and greatly if their masses differ widely.", "The conductivity is a mean over directions, for the perfect lattice as it is at 0 K, whether or not that survives to this temperature.", "The force constants were fitted to the forces in 54 randomly displaced supercells, without the long-range forces of Born charges, which need a gap.", "In r²SCAN the crystal has no gap, or one of under 0.1 eV. Heat that electrons carry, which is most of a good metal's, is left out, and so is their scattering of phonons. In our test, InAs, InSb and black phosphorus, whose calculated gaps are under 0.1 eV, came within 13% of their measured conductivities. Cu, TiC and θ-TaN came within 15% of the lattice's part in published calculations that have that scattering, but W was 4 times as high. Al was about 2 to 3.5 times as high as published even without it.", "The strongest bonds set the cubic forces' share, which says little of a loosely held atom.", "The carriers' medians are weighted by the heat that each mode carries, and that of the free path needn't be the product of the other two. These medians follow whichever modes still carry the heat, so more scattering can raise them.", "The carriers' speed along a direction is only its part that way, and the figures that name no direction are of the mean.", "Branches are counted from the lowest at each wavevector.", "The phonons' mesh has 507 wavevectors, and a listed mode's share of the heat is that of all its equivalent wavevectors together. The modes nearest Γ also stand for the longer waves that the mesh misses, so their shares, and those of the lowest frequencies, depend on the mesh.", "The grains' walls are taken to scatter every phonon.", "The heat capacity and the diffusivity too are the vibrations' alone.", "The supercells' electrons are smeared by 0.2 eV, which weakens any anomaly that comes from the Fermi surface.", "Wavevectors q are in the reciprocal axes of the conventional cell.", "The values leave out spin–orbit coupling."], "caution": "Some of these results are doubtful; see the notes after them.", "structure": {"cell": {"a": 3.125, "c": 24.168}, "sites": [["Ta", "4e", 0, 0, 0.1574], ["Ta", "4f", "1/3", "2/3", 0.0553], ["Al", "2c", "1/3", "2/3", 0.25], ["C", "2a", 0, 0, 0], ["C", "4f", "1/3", "2/3", 0.6079]], "relaxed_in": "r²SCAN", "starting_structure": "a measured one from the Crystallography Open Database"}, "values": {"conductivity_W_per_m_K": 37, "conductivity_by_axis_W_per_m_K": {"a": 50, "b": 50, "c": 12}, "isotopically_pure_conductivity_W_per_m_K": 38, "conductivity_in_100_nm_grains_W_per_m_K": 18, "lattice_thermal_diffusivity_mm2_per_s": 15, "isochoric_heat_capacity_MJ_per_m3_K": 2.5, "heat_carriers": {"median_free_path_nm": 110, "median_speed_km_per_s": 1.9, "median_lifetime_ps": 48, "percent_of_heat_capacity_that_carries_half_the_heat": 5.3}, "heat_carriers_along_the_best_direction": {"median_speed_km_per_s": 1.6, "median_lifetime_ps": 48, "percent_of_heat_capacity_that_carries_half_the_heat": 3.3}, "heat_carriers_along_the_worst_direction": {"median_speed_km_per_s": 1.3, "median_lifetime_ps": 60, "percent_of_heat_capacity_that_carries_half_the_heat": 0.66}, "frequency_below_which_heat_is_carried_cm-1": {"50%": 122, "90%": 166}, "percent_of_heat_by_frequency_cm-1": {"0 to 40": 9, "40 to 60": 6, "60 to 80": 7, "80 to 100": 14, "100 to 120": 13, "120 to 140": 20, "140 to 160": 18, "160 to 180": 11, "over 180": 3}, "percent_of_heat_by_branch": {"1": 7, "2": 8, "3": 7, "4": 5, "5": 9, "6": 6, "7 to 48": 58}, "modes_that_carry_the_most_heat": [{"branch": 5, "at": "q = (1/13, 0, 1/3)", "equivalent_wavevectors": 12, "frequency_cm-1": 61, "speed_km_per_s": 5.2, "lifetime_ps": 44, "percent_of_heat": 3.0}, {"branch": 5, "at": "q = (1/13, 0, 0)", "equivalent_wavevectors": 6, "frequency_cm-1": 57, "speed_km_per_s": 5.6, "lifetime_ps": 48, "percent_of_heat": 2.1}, {"branch": 1, "at": "q = (1/13, 0, 1/3)", "equivalent_wavevectors": 12, "frequency_cm-1": 37, "speed_km_per_s": 3.3, "lifetime_ps": 75, "percent_of_heat": 1.9}, {"branch": 2, "at": "q = (1/13, 0, 1/3)", "equivalent_wavevectors": 12, "frequency_cm-1": 38, "speed_km_per_s": 3.5, "lifetime_ps": 60, "percent_of_heat": 1.7}, {"branch": 3, "at": "q = (0, 0, 1/3)", "equivalent_wavevectors": 2, "frequency_cm-1": 25, "speed_km_per_s": 5.4, "lifetime_ps": 260, "percent_of_heat": 1.6}, {"branch": 8, "at": "q = (1/13, 1/13, 0)", "equivalent_wavevectors": 6, "frequency_cm-1": 94, "speed_km_per_s": 4.7, "lifetime_ps": 74, "percent_of_heat": 1.4}, {"branch": 1, "at": "q = (1/13, 0, 0)", "equivalent_wavevectors": 6, "frequency_cm-1": 34, "speed_km_per_s": 3.5, "lifetime_ps": 80, "percent_of_heat": 1.4}, {"branch": 13, "at": "q = (2/13, 1/13, 1/3)", "equivalent_wavevectors": 24, "frequency_cm-1": 132, "speed_km_per_s": 2.5, "lifetime_ps": 64, "percent_of_heat": 1.3}], "heat_capacity_weighted_anharmonic_linewidth_percent_of_frequency": 0.31, "cubic_forces_at_classical_thermal_displacements_percent_of_harmonic": 12, "four_phonon_percent_of_heat_carrying_phonons_scattering": 11, "tunnelling_percent_of_conductivity": 0}, "measured": ["Measured: thermal conductivity 38.4 W/(m K) (β, ceramic).", "Measured: thermal conductivity 38 W/(m K) (300 K).", "Measured: thermal conductivity 38.4 W/(m K) (298 K).", "Measured: thermal conductivity 19 W/(m K) (300 K, lattice part).", "Measured: thermal conductivity 19 W/(m K) (298 K, lattice part, Wiedemann-Franz electronic part subtracted)."], "ground_state": {"method": "r²SCAN", "program": "dft", "energy_above_hull_meV_per_atom": 4, "magnetic_order": "none"}, "notes_on_the_results": {"notes": ["Its phonons live so long that scattering by electrons, which is left out, may well dominate. So the conductivity may be several times too high, and fall too fast with temperature.", "The conductivity would be 16% higher without four-phonon scattering, and 9% lower in the relaxation-time approximation.", "Our own correction for the longest sound waves, which phono3py's mesh samples poorly, gives 5% of the conductivity.", "A separate calculation of its harmonic spectrum, by frozen waves, found no imaginary mode at its own wavevectors.", "The remaining notes are on the crystal's structure and ground state.", "Learned potentials relaxed some other structures of this formula and put them higher, and DFT didn't calculate them, so one may still be lower."]}, "run_times": {"this_property": ["Drawing of randomly displaced supercells: 1 s on 4 vCPUs (Intel Xeon).", "r²SCAN single point, 58 runs: from 12 s (48 atoms, 24 k-points) to 5.3 min (80 atoms, 70 k-points) on 16 vCPUs, summing to 48 min.", "phono3py and FourPhonon, phonon Boltzmann transport with three-phonon scattering and randomly sampled four-phonon processes, after a fit of force constants to given forces (16 atoms, 507 three-phonon q-points): 5.6 min on 16 vCPUs (AMD EPYC).", "Together these used 14 vCPU-hours."]}}